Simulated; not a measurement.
{"formula": "Ni3PdO6", "space_group": "R3", "property": "Bader charges", "method": {"name": "r²SCAN+U (U = 2.4 eV on Ni), with Bader's analysis of the density", "program": "our DFT code", "known_error": "In our tests on over 100 crystals, our DFT code's and VASP's mean charges of an element differed by 0.01 e in the median, and by about 0.3 e at most, in perchlorates, where our DFT code's match a calculation with all the electrons."}, "notes": ["Sites are numbered by element in the order of the structure's list, and are given only where an element's atoms differ by 0.05 e or more.", "A Bader charge is not an oxidation state: in a salt it's usually smaller, and in an alloy it also counts how the atoms share the space.", "Our own script averages the atoms' charges, and gives any maximum of the density on a bond between two like atoms of a non-metal or metalloid to those atoms.", "The remaining notes are on the crystal's structure and ground state.", "In our tests on oxides of divalent Mn or Ni, the gap in r²SCAN with a U was mostly too narrow, by up to 1.8 eV.", "r²SCAN+U can choose the wrong magnetic order, or give one to a crystal that really has none."], "values": {"mean_charges_e": {"Ni": 1.43, "Pd": 1.5, "O": -0.97}, "charges_of_unlike_sites_e": {"Ni1": 1.52, "Ni2": 1.39, "Ni3": 1.39}, "mean_basin_volumes_Å3": {"Ni": 7.9, "Pd": 10.8, "O": 10.4}}, "structure": {"cell": {"a": 4.979, "c": 13.544}, "sites": [["Ni", "3a", 0, 0, 0], ["Ni", "3a", 0, 0, 0.1977], ["Ni", "3a", 0, 0, 0.4869], ["Pd", "3a", 0, 0, 0.6855], ["O", "9b", 0.0015, 0.2972, 0.0887], ["O", "9b", 0.0224, 0.6983, 0.5941]], "relaxed_in": "r²SCAN+U (U = 2.4 eV on Ni)", "starting_structure": "a calculated one from the Alexandria database"}, "ground_state": {"method": "r²SCAN+U", "program": "our DFT code", "energy_above_hull_meV_per_atom": 27, "magnetic_order": "ferromagnetic"}, "notes_on_the_results": {"notes": ["The remaining notes are on the crystal's structure and ground state.", "The gap depends on the magnetic order: on the k-points of the final runs in r²SCAN+U, an order with opposed spins at +1.2 meV per Ni has a gap about 0.3 eV wider than the given order's."]}, "run_times": {"this_property": ["Our DFT code, r²SCAN+U single point with Bader charges (10 atoms, 8×8×8 k-mesh, spin-polarised): 37 s on 16 vCPUs (AMD EPYC)."]}}